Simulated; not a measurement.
{"formula": "Zr3TaS8", "space_group": "R-3m", "property": "electric field gradients and quadrupole couplings", "method": {"name": "r²SCAN+rVV10", "program": "dft", "known_error": "In our tests on 74 crystals, 83 quadrupole couplings of various elements lay typically 10% from the measured ones, and within 25% four times in five, though small ones can be far off."}, "notes": ["The gradients are for atoms at rest. Vzz is the tensor's principal value of largest size. A coupling is the size of eQVzz/h, for the isotope's tabulated quadrupole moment Q (Stone, IAEA, INDC(NDS)-0833, 2021). A site's number counts its element's sites in the structure's order.", "Spin–orbit coupling is left out, which can move the gradients at and beside Ta. In our tests it moved some heavy elements' by next to nothing, and Bi's in Bi₂Se₃ by over half."], "caution": "Some of these results are doubtful; see the notes after them.", "values": {"sites": {"Zr": {"Vzz_1e21_V_per_m2": -2.7, "asymmetry": 0.61, "isotope": "91Zr", "quadrupole_coupling_size_MHz": 11.5, "highest_NQR_line_MHz": 3.24}, "Ta": {"Vzz_1e21_V_per_m2": -9.73, "asymmetry": 0.0, "isotope": "181Ta", "quadrupole_coupling_size_MHz": 746, "highest_NQR_line_MHz": 160}, "S1": {"Vzz_1e21_V_per_m2": -0.04, "asymmetry": 0.01, "Vzz_axis": "along c", "isotope": "33S", "quadrupole_coupling_size_MHz": 0.072, "highest_NQR_line_MHz": 0.036}, "S2": {"Vzz_1e21_V_per_m2": 1.62, "asymmetry": 0.08, "Vzz_axis": "at 20° to its shortest bond (to Ta)", "isotope": "33S", "quadrupole_coupling_size_MHz": 2.71, "highest_NQR_line_MHz": 1.36}}}, "structure": {"cell": {"a": 7.186, "c": 17.905}, "sites": [["Zr", "9d", 0.5, 0, 0.5], ["Ta", "3b", 0, 0, 0.5], ["S", "6c", 0, 0, 0.2494], ["S", "18h", 0.1604, 0.8396, 0.5816]], "relaxed_in": "r²SCAN+rVV10", "starting_structure": "a calculated one from the Alexandria database"}, "ground_state": {"method": "r²SCAN+rVV10", "program": "dft", "energy_above_hull_meV_per_atom": 38, "magnetic_order": "none"}, "notes_on_the_results": {"notes": ["At S1, a coarser mesh of k-points changes the gradient by 22%.", "By Löwdin's projections, S1's p orbital along the axis of Vzz holds 1.55 electrons, and the two across it 1.53 each on average; S2's p orbital along the axis of Vzz holds 1.50 electrons, and the two across it 1.54 each on average. These counts move charge from anions to cations, so they compare only between sites with like neighbours, and to about 0.03 electron. In our tests an imbalance of under 0.2 electron followed the gradient poorly.", "At Zr and Ta, a coarser mesh of k-points may change the gradient by up to a quarter, or by 0.04 × 10²¹ V/m² where it is small.", "The remaining notes are on the crystal's structure and ground state.", "The crystal's relaxation began in space group C2/m with 12 atoms in the primitive cell, and ended within 0.03 Å of the higher symmetry of space group R-3m.", "The ground state's Fermi level lies about 0.5 eV above a gap of about 0.7 eV, with 1 electron between them for every 12 atoms."]}, "run_times": {"this_property": ["r²SCAN+rVV10 single point with electric field gradients, 2 runs (12 atoms): 12 s (7×7×7 k-mesh) and 16 s (700 k-points) on 16 vCPUs (AMD EPYC).", "r²SCAN+rVV10 single point (12 atoms, 7×7×7 k-mesh): 16 s on 16 vCPUs (AMD EPYC).", "Together these used 12 vCPU-minutes."]}}